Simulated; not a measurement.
{"formula": "HfNiSn", "space_group": "F-43m", "property": "Pockels effect", "method": {"name": "r²SCAN perturbation theory for χ⁽²⁾, the Raman tensors, the Born charges and the vibrations at Γ, in a clamped cell at 0 K and at low optical frequency", "program": "The DFT code, with our own scripts for combining those by Veithen, Gonze and Ghosez's formula", "known_error": "In our tests on three crystals whose gaps in r²SCAN are under 1.5 eV, CdSe's r was 0.9 times the measured one, GaAs's 1.4 times, and CuCl's had the wrong sign."}, "notes": ["r is in Voigt's notation, with x, y and z along a, b and c. Symmetry gives the entries that aren't listed, and all change sign in the inverted crystal.", "Each largest value is over all polarisations of the light and directions of the field. The field's sense, which isn't given, is the one that makes r positive, and its parts' signs follow that.", "A field E changes the refractive index n by −n³rE/2.", "A direction in square brackets is a lattice vector's.", "The values leave out spin–orbit coupling.", "The remaining notes are on the crystal's structure and ground state.", "In an intermetallic compound, boride, carbide or silicide of a transition metal, the gap in r²SCAN can be too wide as well as too narrow."], "caution": "The crystal's structure or ground state is in some doubt; see the notes after the results.", "values": {"largest_r_pm_per_V": 1.22, "largest_n3r_pm_per_V": 96.9, "largest_n3r_over_the_permittivity_along_the_field_pm_per_V": 4.12, "of_the_largest_r": {"light_polarised": "along [111]", "field": "along [111]", "electrons_part_pm_per_V": 1.88, "ions_part_pm_per_V": -0.66, "clamped_permittivity_along_the_field": 23.5, "vibrations_that_give_most": [{"frequency_cm-1": 228, "part_pm_per_V": -0.42, "kinetic_energy": "82% on Ni and 14% on Sn"}, {"frequency_cm-1": 172, "part_pm_per_V": -0.24, "kinetic_energy": "53% on Sn and 45% on Hf"}]}, "r_pm_per_V": {"r41": 1.06}, "electrons_parts_pm_per_V": {"r41": 1.63}, "ions_parts_pm_per_V": {"r41": -0.57}, "refractive_index": 4.294}, "structure": {"cell": {"a": 6.077}, "sites": [["Hf", "4a", 0, 0, 0], ["Ni", "4c", 0.25, 0.25, 0.25], ["Sn", "4b", 0.5, 0.5, 0.5]], "relaxed_in": "r²SCAN", "starting_structure": "a calculated one from the Materials Project"}, "ground_state": {"method": "r²SCAN", "program": "dft", "energy_above_hull_meV_per_atom": 0, "magnetic_order": "none"}, "notes_on_the_results": {"notes": ["The electrons' response keeps r²SCAN's own gap, which is about 0.5 eV on its k-mesh, though a mesh can miss the band edges. The cell is clamped, as above its acoustic resonances, so the part that a piezoelectric strain adds is left out.", "The product n³r is largest for about the same light and field as r.", "The ratio of n³r to the clamped permittivity along the field is largest for about the same light and field as r.", "The remaining notes are on the crystal's structure and ground state.", "Learned potentials relaxed some other structures of this formula and put them higher, and DFT didn't calculate them, so one may still be lower."]}, "run_times": {"this_property": ["r²SCAN DFPT Raman tensors and χ⁽²⁾ with their ground state (3 atoms, 6×6×6 k-mesh, 9×9×9 k-mesh for the density and further k-points of its own for the field's response): 41 s on 16 vCPUs (AMD EPYC).", "r²SCAN DFPT Γ-point phonons, permittivity and Born charges with their ground state (3 atoms, 7×7×7 k-mesh, further k-points of its own for the field's response): 38 s on 4 vCPUs (Intel Xeon Platinum 8259CL).", "Together these used 13 vCPU-minutes."]}}